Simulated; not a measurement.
{"formula": "Ca2NiRh3Sn4", "space_group": "P-4m2", "property": "electric field gradients and quadrupole couplings", "method": {"name": "r²SCAN", "program": "our DFT code", "known_error": "In our tests on 74 crystals, 83 quadrupole couplings of various elements lay typically 10% from the measured ones, and within 25% four times in five, though small ones can be far off."}, "notes": ["The gradients are for atoms at rest. Vzz is the tensor's principal value of largest size. A coupling is the size of eQVzz/h, for the isotope's tabulated quadrupole moment Q (Stone, IAEA, INDC(NDS)-0833, 2021). A site's number counts its element's sites in the structure's order.", "Spin–orbit coupling is left out, which can move the gradients at and beside Sn. In our tests it moved some heavy elements' by next to nothing, and Bi's in Bi₂Se₃ by over half.", "The gradient at Ni is less sure than the known error says. In our repeats of gradients over 0.3 × 10²¹ V/m² that passed our other checks, our DFT code's and VASP's sizes differed by over a quarter at 17 of 48 sites of Ni and 12 of 44 of Ir, against 4% of all others."], "caution": "Some of these results are doubtful; see the notes after them.", "values": {"sites": {"Ca": {"Vzz_1e21_V_per_m2": 0.86, "asymmetry": 0.28, "Vzz_axis": "along c", "isotope": "43Ca", "quadrupole_coupling_size_MHz": 0.846, "highest_NQR_line_MHz": 0.18}, "Ni": {"Vzz_1e21_V_per_m2": 0.76, "asymmetry": 0.0, "isotope": "61Ni", "quadrupole_coupling_size_MHz": 2.99, "highest_NQR_line_MHz": 1.49}, "Rh1": {"Vzz_1e21_V_per_m2": 1.6, "asymmetry": 0.0}, "Rh2": {"Vzz_1e21_V_per_m2": -1.38, "asymmetry": 0.08}, "Sn1": {"Vzz_1e21_V_per_m2": -8.22, "asymmetry": 0.0}, "Sn2": {"Vzz_1e21_V_per_m2": -7.21, "asymmetry": 0.0}, "Sn3": {"Vzz_1e21_V_per_m2": 4.85, "asymmetry": 0.59}}}, "structure": {"cell": {"a": 4.477, "c": 10.535}, "sites": [["Ca", "2g", 0, 0.5, 0.2399], ["Ni", "1a", 0, 0, 0], ["Rh", "1b", 0.5, 0.5, 0], ["Rh", "2g", 0, 0.5, 0.6334], ["Sn", "1c", 0.5, 0.5, 0.5], ["Sn", "1d", 0, 0, 0.5], ["Sn", "2g", 0, 0.5, 0.8792]], "relaxed_in": "r²SCAN", "starting_structure": "a calculated one from the Alexandria database"}, "ground_state": {"method": "r²SCAN", "program": "our DFT code", "energy_above_hull_meV_per_atom": 51, "magnetic_order": "none"}, "notes_on_the_results": {"notes": ["At Ni, Rh1, Rh2, Sn1, Sn2 and Sn3, a coarser mesh of k-points may change the gradient by up to a quarter, or by 0.04 × 10²¹ V/m² where it is small."]}, "run_times": {"this_property": ["Our DFT code, r²SCAN single point with electric field gradients (10 atoms, 1,960 k-points): 44 s on 16 vCPUs (AMD EPYC).", "Our DFT code, r²SCAN single point with electric field gradients (10 atoms, 864 k-points): 74 s on 4 vCPUs (AMD EPYC).", "Together these used 17 vCPU-minutes."]}}